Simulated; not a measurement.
{"formula": "V2MoAl", "space_group": "P4/mmm", "property": "plasma frequency and Fermi velocity", "method": {"name": "r²SCAN", "program": "The DFT code and BoltzTraP2 26.3.1", "known_error": "In our tests on 28 metals, its plasma frequencies missed the measured ones by 13% in the median and were mostly too high, most of all in the magnets Fe and FeSn, at 1.7 and 2.6 times the measured."}, "notes": ["BoltzTraP2 interpolated the bands from 1086 irreducible k-points. The sums over the Fermi surface are at 300 K, without spin–orbit coupling. The plasma frequency is Drude's, unscreened. All electrons are taken to have one mean free path λ, which isn't calculated. Correlations that make electrons heavier are left out.", "These are the figures of the magnetic order that is given, and can change much with that order.", "The remaining notes are on the crystal's structure and ground state.", "r²SCAN can give a metal moments that are too large, or that the real one lacks, and can choose the wrong order."], "structure": {"cell": {"a": 4.23, "c": 3.214}, "sites": [["V", "2e", 0, 0.5, 0.5], ["Mo", "1a", 0, 0, 0], ["Al", "1c", 0.5, 0.5, 0]], "relaxed_in": "r²SCAN", "starting_structure": "a calculated one from the Alexandria database"}, "values": {"plasma_frequency_eV": 3.54, "rms_fermi_velocity_1e5_m_per_s": 3.11, "resistivity_times_mean_free_path_1e-16_ohm_m2": 14.0, "lowest_plasma_frequency_eV": 3.2, "highest_plasma_frequency_eV": 4.13, "resistivity_times_mean_free_path_along_best_axis_1e-16_ohm_m2": 11.4, "resistivity_times_mean_free_path_along_worst_axis_1e-16_ohm_m2": 15.7}, "ground_state": {"method": "r²SCAN", "program": "dft", "energy_above_hull_meV_per_atom": 54, "magnetic_order": "antiferromagnetic"}, "notes_on_the_results": {"notes": ["The plasma frequency is 3.20 eV in the ab plane and 4.13 along c, with a root mean square of 3.54. On their own k-mesh, these sums have 0.71 states per eV and atom at the Fermi level.", "The resistivity times λ is 15.7 × 10⁻¹⁶ Ω m² in the ab plane and 11.4 along c, with a harmonic mean of 14.0.", "The remaining notes are on the crystal's structure and ground state.", "Another structure of this formula, one from OQMD in space group Ama2, lies 9 meV per atom below the crystal."]}, "run_times": {"this_property": ["r²SCAN single point with band energies, 8 runs (8 atoms, 1,792 k-points, spin-polarised): from 11 s (bands at 543 k-points) to 43 s (bands at 320 k-points) on 16 vCPUs, summing to 3.1 min.", "BoltzTraP2, band interpolation and Boltzmann transport, 4 runs (8 atoms, 12 bands): from 5 s (75 irreducible k-points) to 13 s (1,086 irreducible k-points) on 4 vCPUs (AMD EPYC), summing to 30 s.", "Together these used 52 vCPU-minutes."]}}